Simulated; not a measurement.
{"formula": "InSiO3", "space_group": "P-31m", "property": "point defect", "of": {"defect": "Cl on O's site"}, "method": {"name": "HSE06 supercell at one k-point, with the atoms held where r²SCAN left them after a search in PBEsol, and corrected for its size", "program": "VASP 6.6.1, with our DFT code for the band gap and the permittivities, and pydefect 0.10.1 for the correction", "known_error": "Twenty donors' levels were 0.13 eV from measured ones on average, but the eight deeper than 0.1 eV were 0.3 off and the worst 1.2."}, "notes": ["Only the nearest neighbours are listed, so longer bonds may be left out.", "The remaining notes are on the crystal's structure and ground state.", "The gap in r²SCAN is typically 20 to 30% too narrow, by our tests."], "caution": "Some of these results are doubtful; see the notes after them.", "values": {"host_band_gap_eV": 4.35, "stable_charges": [1, 0, -1], "transition_levels": [{"charges": "+1/0", "above_valence_band_eV": 3.62, "below_conduction_band_eV": 0.73}, {"charges": "0/-1", "above_valence_band_eV": 3.96, "below_conduction_band_eV": 0.39}]}, "structure": {"cell": {"a": 4.75, "c": 6.827}, "sites": [["In", "2e", 0, 0, 0.3007], ["Si", "2c", "1/3", "2/3", 0], ["O", "6k", 0.379, 0, 0.1437]], "relaxed_in": "r²SCAN", "starting_structure": "a calculated one from the Alexandria database"}, "ground_state": {"method": "r²SCAN", "program": "our DFT code", "energy_above_hull_meV_per_atom": 74, "magnetic_order": "none"}, "notes_on_the_results": {"notes": ["Charges from +1 to −1 were calculated, in a supercell of 80 atoms whose images lie 10.7 Å apart. There, at one mean-value k-point, away from Γ, VASP relaxed 15 defect structures with PBEsol, and then, with r²SCAN, the best at each charge that the defect held. A relaxation stops, often at its first step in the second functional, once it is predicted to gain under 4 meV more in the first or 8 meV in the second, and that gain is counted. One that runs out of steps may have up to 50 meV left. The size correction (after Kumagai and Oba) uses a static permittivity of 7.6 to 9.2 by axis. Of two sites it is on the one that is lowest at a charge of +1, by 0.04 eV in PBEsol. Its other charges were started only there, and on another site its levels may differ.", "VASP then ran HSE06 on four of the defect's structures and on the perfect cell, with the atoms held. Those are the states that were stable in r²SCAN or might become so, and the hybrid hasn't tested any other charge. The valence-band top is the perfect cell's highest level, moved by r²SCAN's step from its k-point to the true top, and the gap of 4.4 eV is HSE06's by our DFT code.", "As the Fermi level rises through the gap, the defect's charge goes from +1 to 0, then −1. (+1/0) lies 3.62 eV above the valence-band top and 0.73 eV below the conduction-band bottom. (0/−1) lies 3.96 eV above the valence-band top and 0.39 eV below the conduction-band bottom.", "Counting from the valence-band top, the study from r²SCAN's energies, in the same gap, has (+1/0) at 3.28 eV; (0/−1) unsettled at 4.08 eV. That study's energy at a charge of 0 isn't plain r²SCAN's, whose self-interaction tends to spread a carrier. The trapped electron's energy is taken from its orbital, as calculated in the same structure without that carrier. Not all of that study's levels are settled.", "At a charge of +1, it has 2 In at 2.58 to 2.93 Å, 2 Si at 2.64 Å and 5 O at 2.83 to 2.93 Å, where O had 2 Si at 1.78 Å, 1 In at 2.10 Å and 5 O at 2.27 to 2.58 Å, and lies 1.0 Å off the site, and one In atom has moved 0.8 Å away from the defect's site. At a charge of 0, with one unpaired electron and 61% of the atoms' spin on two In, it has 3 In at 2.73 to 2.96 Å, 6 O at 3.15 to 3.31 Å and 1 Si at 3.33 Å, where O had 2 Si at 1.78 Å, 1 In at 2.10 Å and 5 O at 2.27 to 2.58 Å (of which 1 Si is now 3.33 Å away), and lies 1.9 Å off the site, and one In atom has moved 1.1 Å away from the defect's site. At a charge of −1, it has 2 Si at 2.38 Å and 5 O at 2.71 to 2.82 Å, where O had 2 Si at 1.78 Å, 1 In at 2.10 Å and 5 O at 2.27 to 2.58 Å (of which 1 In is now 3.29 Å away), and lies 0.7 Å off the site, and one In atom has moved 1.6 Å away from the defect's site.", "With self-interaction taken out, the study in r²SCAN traps an electron 1.07 eV from the conduction-band bottom, at a charge of 0. Methods can differ by half an eV or more on such a carrier, even on one structure.", "HSE06 often makes so wide a gap too narrow, by a few tenths of an eV or, in the widest, by over 2 eV, so levels may lie further from one edge or both than is given, and one just inside the true gap may be missed.", "The remaining notes are on the crystal's structure and ground state.", "The crystal's relaxation began in space group P-1 with 10 atoms in the primitive cell, and ended within 0.03 Å of the higher symmetry of space group P-31m."]}, "run_times": {"this_property": ["Our DFT code, r²SCAN single point, 2 runs (10 atoms): 4 s (75 k-points) and 8 s (288 k-points) on 4 vCPUs.", "Our DFT code, HSE06 single point with band energies (10 atoms, 45 k-points, bands at 5 k-points): 41 s on 16 vCPUs (AMD EPYC).", "Our DFT code, r²SCAN single point with band energies (10 atoms, 144 k-points, bands at 4 k-points): 11 s on 4 vCPUs (Intel Xeon 6975P-C).", "Our DFT code, r²SCAN DFPT Γ-point phonons, permittivity and Born charges with their ground state (10 atoms, 75 k-points, further k-points of its own for the field's response): 18 s on 16 vCPUs (AMD EPYC).", "pydefect, finite-size charge corrections, 26 runs: 2 to 5 s each on 4 vCPUs (AMD EPYC), summing to 77 s.", "Its runs, timed or not, include those on the perfect crystal, and the semilocal search for the defect's structures."]}}